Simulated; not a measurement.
{"formula": "Ti3MoIr2", "space_group": "P4/mmm", "property": "Mössbauer parameters", "of": {"nucleus": "193Ir"}, "method": {"name": "r²SCAN", "program": "dft", "known_error": "These runs use's own PAW data, which differ from the ground state's."}, "notes": ["Spin–orbit coupling is left out, which can move the gradients at and beside Ir. In our tests it moved some heavy elements' by next to nothing, and Bi's in Bi₂Se₃ by over half."], "values": {"sites": {"Ir": {"isomer_shift_mm_per_s": 1.23, "quadrupole_splitting_mm_per_s": -3.01, "Vzz_1e21_V_per_m2": -19.5, "asymmetry": 0, "Vzz_axis": "along c"}}}, "structure": {"cell": {"a": 3.116, "c": 9.319}, "sites": [["Ti", "1a", 0, 0, 0], ["Ti", "2g", 0, 0, 0.3381], ["Mo", "1d", 0.5, 0.5, 0.5], ["Ir", "2h", 0.5, 0.5, 0.1617]], "relaxed_in": "r²SCAN", "starting_structure": "a calculated one from the Alexandria database"}, "ground_state": {"method": "r²SCAN", "program": "dft", "energy_above_hull_meV_per_atom": 80, "magnetic_order": "none"}, "notes_on_the_results": {"notes": ["The parameters are for atoms at rest. Velocities are for the γ ray of 73 keV. The splitting has the sign of eQVzz, for the ground level's tabulated quadrupole moment Q of +751 mb (Stone, IAEA, INDC(NDS)-0833, 2021).", "By Löwdin's projections in the DFT code, Ir's d orbitals hold 8.01 electrons, and dxy + dx²−y² − (dxz + dyz)/2 − dz² is +0.01, with z along the axis of Vzz. These counts move charge from anions to cations, so they compare only between sites with like neighbours, and to about 0.03 electron. A positive imbalance makes Vzz more positive, but uneven p orbitals, which aren't counted, often outweigh it.", "The isomer shift is against Ir metal, from the density at the nucleus by a straight line that is fitted to the measured shifts of 7 sites. So few sites make the known error itself unsure, and five of them are complex ions, which we calculated in salts of our own choice.", "The remaining notes are on the crystal's structure and ground state.", "The crystal lies 80 meV per atom above another structure of this formula, one from Alexandria in space group Cmmm."]}, "run_times": {"this_property": ["r²SCAN single point with electric field gradients (6 atoms, 4,056 k-points): 72 s on 4 vCPUs (Intel Xeon).", "r²SCAN single point with electric field gradients on a coarser k-mesh as a check (6 atoms, 2,000 k-points): 38 s on 4 vCPUs (Intel Xeon).", "r²SCAN single point (6 atoms, 968 k-points): 20 s on 4 vCPUs (Intel Xeon).", "Together these used 8.7 vCPU-minutes."]}}